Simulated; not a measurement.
{"formula": "NiTi3V2(PO4)6", "space_group": "R3", "property": "relaxed structure and formation energy", "method": {"name": "r²SCAN+U (U = 2.4 eV on Ni, 1.4 eV on Ti and 1 eV on V)", "program": "dft", "known_error": "On oxides and halides with a U in our tests, it missed measured formation enthalpies by 0.03 eV per atom and volumes by 1% on average. Its competing phases and elements may have used any of our builds. Put on one zero, their energies agreed within 0.13 meV per atom in nine of ten, but about one magnetic run in fifty ended in another state."}, "notes": ["A learned potential took the relaxation's first steps, and DFT finished it. No distortion of lower symmetry was looked for, except any that an order of spins or orbitals brings, so the crystal may be unstable against one.", "The hull is built from a list of measured and predicted phases of these elements, in the same method. Most of those were relaxed by a learned potential and then loosely by DFT, which in a few left the potential's cell as it was.", "The energies of the metals with a U, and of O₂, F₂ and Cl₂, each have a shift that is fitted to measured formation enthalpies.", "A label such as Ti1 counts that element's sites, in the structure's order.", "The formation energy is relative to Ni's fitted energy, Ti's fitted energy, V's fitted energy, black P (measured enthalpies usually start from red P or else from white P, which lies higher) and O₂'s fitted energy.", "Our list of phases has no other structure of this formula, so none was compared.", "The relaxed crystal is itself among the listed phases, one from the Materials Project.", "In our tests on oxides, the gap in r²SCAN with a U missed measured ones by 0.5 eV on average, and was about as often too wide as too narrow.", "r²SCAN+U can choose the wrong magnetic order, or give one to a crystal that really has none."], "caution": "Some of these results are doubtful; see the notes after them.", "structure": {"cell": {"a": 8.565, "c": 20.625}, "sites": [["Ni", "3a", 0, 0, -0.0009], ["Ti", "3a", 0, 0, 0.2132], ["Ti", "3a", 0, 0, 0.5037], ["Ti", "3a", 0, 0, 0.7162], ["V", "3a", 0, 0, 0.36], ["V", "3a", 0, 0, 0.8589], ["P", "9b", 0.0405, 0.3741, 0.7728], ["P", "9b", 0.0399, 0.6681, 0.2755], ["O", "9b", 0.0018, 0.8097, 0.6698], ["O", "9b", 0.0044, 0.1906, 0.1674], ["O", "9b", 0.0036, 0.2043, 0.0449], ["O", "9b", 0.0184, 0.8365, 0.2824], ["O", "9b", 0.0224, 0.1851, 0.7823], ["O", "9b", 0.159, 0.6908, 0.2166], ["O", "9b", 0.1635, 0.4888, 0.1049], ["O", "9b", 0.1664, 0.6924, 0.5976]], "relaxed_in": "r²SCAN+U (U = 2.4 eV on Ni, 1.4 eV on Ti and 1 eV on V)", "before_relaxation": {"source": "a calculated one from the Alexandria database", "space_group": "R3", "cell": {"a": 8.642, "c": 20.907}, "sites": [["Ni", "3a", 0, 0, 0], ["Ti", "3a", 0, 0, 0.2128], ["Ti", "3a", 0, 0, 0.504], ["Ti", "3a", 0, 0, 0.7157], ["V", "3a", 0, 0, 0.3602], ["V", "3a", 0, 0, 0.859], ["P", "9b", 0.041, 0.3743, 0.773], ["P", "9b", 0.0407, 0.6683, 0.2754], ["O", "9b", 0.0016, 0.8111, 0.6693], ["O", "9b", 0.0032, 0.1891, 0.1674], ["O", "9b", 0.0036, 0.2038, 0.0456], ["O", "9b", 0.0205, 0.8371, 0.2821], ["O", "9b", 0.0231, 0.1856, 0.7821], ["O", "9b", 0.1589, 0.689, 0.2168], ["O", "9b", 0.1634, 0.4878, 0.1057], ["O", "9b", 0.1663, 0.693, 0.5983]]}}, "values": {"formation_energy_eV_per_atom": -2.644, "energy_above_hull_meV_per_atom": 28, "band_gap_eV": 0.89, "gap_is_direct": true, "least_direct_gap_eV": 0.89, "density_g_per_cm3": 3.32, "volume_Å3_per_atom": 12.13, "magnetic_order": "ferromagnetic", "kind_of_order_is_decided_in_this_method": false, "net_moment_μB_per_formula_unit": 8.0, "dimensions_of_bonding": 3, "is_polar": true, "nearest_neighbours_Å": {"P–O": 1.48, "Ti–O": 1.87, "Ni–O": 1.98, "V–O": 2.15}, "neighbours": {"Ni": "6 O (3 at 1.98 and 3 at 2.09 Å) [NiO₆ octahedron, angles 80 to 99°]", "Ti1 and Ti3": "6 O at 1.87 to 2.06 Å [TiO₆ octahedron, uneven bonds, angles 77 to 97°]", "Ti2": "6 O (3 at 1.87 and 3 at 2.01 Å) [TiO₆ octahedron, angles 80 to 96°]", "V1": "6 O (3 at 2.18 and 3 at 2.20 Å)", "V2": "6 O (3 at 2.15 and 3 at 2.18 Å) [VO₆ octahedron, angles 73 to 105°]", "P1 and P2": "4 O at 1.48 to 1.56 Å", "O1, O2 and O6": "1 P at 1.53 to 1.55 Å and 1 Ti at 1.87 to 1.90 Å (P–O–Ti 155°)", "O3": "1 P at 1.48 Å and 1 Ni at 1.98 Å (P–O–Ni 150°)", "O4, O5 and O7": "1 P at 1.55 to 1.56 Å, 1 Ti at 2.01 to 2.06 Å and 1 V at 2.18 to 2.20 Å", "O8": "1 P at 1.51 Å, 1 Ni at 2.09 Å and 1 V at 2.15 Å"}, "shortest_distances_of_other_pairs_Å": {"Ni–V": 2.89, "Ti–V": 2.94}, "lowest_mixture_of_other_formulas": [{"formula": "Ti4V(PO4)6", "space_group": "R-3", "share_of_atoms": 0.486, "formation_energy_eV_per_atom": -2.803, "structure_is_by_analogy": true}, {"formula": "VPO4", "space_group": "Cmcm", "share_of_atoms": 0.25, "formation_energy_eV_per_atom": -2.574, "structure_is_from": "the Materials Project"}, {"formula": "TiP2O7", "space_group": "P2_1/c", "share_of_atoms": 0.139, "formation_energy_eV_per_atom": -2.761, "structure_is_by_analogy": true}, {"formula": "NiTi2O2(PO4)2", "space_group": "P2_1/c", "share_of_atoms": 0.104, "formation_energy_eV_per_atom": -2.706, "structure_is_from": "the Materials Project"}, {"formula": "Ni", "share_of_atoms": 0.021}], "energy_above_that_mixture_meV_per_atom": 28}, "notes_on_the_results": {"notes": ["The lowest orders that were compared lie within 1 meV per magnetic atom of each other, so in this method the crystal would order only below about 10 K, if at all, unless other pairs of spins couple more strongly.", "Through its 6 O, Ni shares a face with 1 V, and corners with 6 P. Through its 6 O, each Ti shares a face with 1 V, and corners with 6 P. Through its 6 O, V1 shares faces with 2 Ti, and corners with 6 P. Through its 6 O, V2 shares faces with 1 Ni and 1 Ti, and corners with 6 P. Through its 4 O, each P shares corners with 1 Ni, 3 Ti and 2 V.", "The lowest calculated mixture of competing phases rests on the fitted energy of Ni, with which that metal's compounds are usually off by 0.1 eV for each of its atoms, and seldom by over 0.3. Alloys and other metal-rich compounds of Ni are left out in r²SCAN+U, and one of them might lower the mixture.", "The magnetic order is undecided, since the lowest states are too close to rank with confidence.", "Occupations of the d shells' natural orbitals, out of 1 for each spin, with U = 2.4 eV on Ni and 1.4 eV on Ti and 1 eV on V: Ni, majority 1.00 × 3, 0.99 × 2 and minority 1.00 × 2, 0.99, 0.11 × 2; Ti1, majority 0.27 × 2, 0.18 × 2, 0.16 and minority 0.27 × 2, 0.17 × 2, 0.15; Ti2, majority 0.27 × 2, 0.18 × 2, 0.16 and minority 0.27 × 2, 0.17 × 2, 0.14; Ti3, majority 0.27 × 2, 0.19, 0.18 × 2 and minority 0.26 × 2, 0.16 × 2, 0.13. Other sites are left out.", "The band gap is direct, at Γ. Both edges of the gap belong to the majority spin. The valence bands are as high at the zone-boundary point k = (0, 0.5, 1), to within 0.01 eV. Here k is in the reciprocal axes of the conventional cell."]}, "run_times": {"relaxation_and_ground_state": ["The learned potential PET-OMat, first guess at the structure, which DFT may not use (36 atoms): 13 s on 4 vCPUs (Intel Xeon).", "r²SCAN+U single point, 22 runs (spin-polarised): from 17 s (36 atoms, 50 k-points, light settings) to 2.2 min (72 atoms, 32 k-points, light settings) on 16 vCPUs, summing to 23 min.", "r²SCAN+U relaxation (36 atoms, 50 k-points, spin-polarised, 8 steps): 52 s on 16 vCPUs (AMD EPYC).", "r²SCAN+U single point (36 atoms, 50 k-points, light settings): 87 s on 16 vCPUs (AMD EPYC).", "r²SCAN+U single point with band energies, 3 runs (36 atoms, 98 k-points, spin-polarised): from 61 s (bands at 19 k-points) to 93 s (bands at 72 k-points) on 16 vCPUs (AMD EPYC), summing to 3.8 min.", "Together these used 7.8 vCPU-hours."]}}